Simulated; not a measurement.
{"material": "β-Al₁.₅Ga₀.₅O₃/β-Ga₂O₃ on β-AlGaO₃(010)", "family": "junctions of β-Ga₂O₃'s alloys", "design": {"substrate": "beta-AlGaO3", "face": "010", "first": "beta-Al1.5Ga0.5O3", "second": "beta-Ga2O3"}, "junction": "β-Al₁.₅Ga₀.₅O₃/β-Ga₂O₃ on β-AlGaO₃(010)", "structure": "β-gallia", "substrate": "β-AlGaO₃", "face": "(010)", "method": {"program": "dft", "version": "0.2.0 for most permittivities and relaxations of superlattices", "settings": "PAW at 520 eV. Each layer is relaxed in r²SCAN as a strained bulk crystal. Its band edges are those of a dielectric-dependent hybrid, which is PBE0 with its share of exact exchange set once to the inverse of the layer's electronic permittivity in r²SCAN. r²SCAN adds the shifts from a finer k-mesh and from spin–orbit coupling. The potentials at the atoms of an r²SCAN superlattice line up the two layers, whose middles are held while the interfaces relax, and the barriers are the mean of its two interfaces'."}, "check_against_measurements": {"summary": "The barrier for electrons was compared with 10 measured junctions of β-(Al,Ga)₂O₃ on β-Ga₂O₃ (Bhuiyan et al., 2020, 2021 and 2023; Wakabayashi et al., 2018), each a valence offset from photoemission plus measured gaps, with up to 52% Al, which was rounded to eighths. Its mean error was 0.07 eV in a value and 0.12 eV in a change between two junctions, but nine of the ten come from one laboratory and are uncertain by 0.15 to 0.2 eV, and four are on (100), which isn't offered here since its calculated value depends by up to 0.2 eV on where the alloy's cell is cut. The barrier for holes, on which the type of alignment rests, failed its check, and the face's effect, alloys with In or more Al, other substrates and the gaps are unchecked.", "properties": {"barrier for electrons": {"bar": "met", "least_change_taken_as_resolved": "0.2 eV"}}, "failed": {"barrier for holes": "an error in a change of 0.133 eV, against a bar of 0.06 and 0.125 for predicting no change"}}, "warnings": "An alloy is one small ordered cell, the interfaces are undoped, and the atoms don't vibrate. Whether a layer could be grown, or would relax its strain, separate or take another structure, is untested.", "definitions": "The barrier for electrons is the second layer's conduction edge less the first's, and that for holes is the first's valence edge less the second's. Of the four methods, the last is the result, and the only one that the check against measurements speaks of. The substrate only sets the lattice in the plane. Strain is positive under tension, against a lattice that in an alloy is interpolated linearly between calculated ones.", "barriers_from_the_first_layer_into_the_second_eV": {"r²SCAN": {"electrons": -1.424, "holes": 0.262}, "HSE06": {"electrons": -1.352, "holes": 0.209}, "dielectric-dependent hybrid": {"electrons": -1.549, "holes": -0.144}, "that hybrid with spin–orbit coupling": {"electrons": -1.549, "holes": -0.145}}, "calculated_alignment": "straddling (type I)", "layers": [{"material": "β-Al₁.₅Ga₀.₅O₃", "is_an_ordered_model_of_an_alloy": true, "strains_along_the_cell_vectors_in_the_plane_percent": [0.83, 0.94], "principal_strains_in_the_plane_percent": [0.82, 0.98], "strain_along_the_growth_percent": -0.81, "mean_bonds_A": {"Al–O": 1.934, "Al–O in tetrahedra": 1.776, "Ga–O in tetrahedra": 1.843}, "electronic_permittivity_r2scan": 3.16, "share_of_exact_exchange": 0.316, "orbitals_of_the_edges_r2scan": {"valence": {"O 2p": 0.98, "Al 3p": 0.01}, "conduction": {"O 2s": 0.294, "O 2p": 0.087, "Al 3s": 0.256, "Al 3p": 0.016, "Ga 4s": 0.339, "Ga 4p": 0.007}}, "gap_eV": {"r²SCAN": 4.351, "HSE06": 5.483, "dielectric-dependent hybrid": 6.927, "that hybrid with spin–orbit coupling": 6.927}, "structure_before_relaxing_A": {"symbols": ["O", "O", "O", "O", "O", "O", "O", "O", "O", "O", "O", "O", "Al", "Al", "Al", "Al", "Al", "Al", "Ga", "Ga"], "cell": [[5.714, 0.0, 0.0], [-2.896094, 11.677226, 0.0], [0.0, 0.0, 2.926268]], "positions": [[0.150684, 1.926742, 0.0], [2.715958, 2.02016, 0.0], [0.032035, 5.791904, 0.0], [2.78587, 5.885322, 0.0], [0.101948, 9.657066, 0.0], [2.667221, 9.750483, 0.0], [4.233918, 0.046709, 1.463134], [1.549995, 3.818453, 1.463134], [4.115268, 3.911871, 1.463134], [-1.297363, 7.765355, 1.463134], [1.267911, 7.858773, 1.463134], [-1.416012, 11.630517, 1.463134], [2.935132, 3.970257, 0.0], [-0.117226, 7.706969, 0.0], [1.330821, 1.868356, 1.463134], [1.487085, 9.80887, 1.463134], [4.281982, 1.05095, 0.0], [-1.464076, 10.626275, 0.0], [-0.016029, 4.787663, 1.463134], [2.833934, 6.889563, 1.463134]]}, "structure_after_relaxing_A": {"symbols": ["O", "O", "O", "O", "O", "O", "O", "O", "O", "O", "O", "O", "Al", "Al", "Al", "Al", "Al", "Al", "Ga", "Ga"], "cell": [[5.714, 0.0, 0.0], [-2.896094, 11.677226, 0.0], [0.0, 0.0, 2.918058]], "positions": [[0.167461, 1.833199, 0.0], [2.736885, 1.990465, 0.0], [0.03621, 5.873485, -0.0], [2.781696, 5.80374, 0.0], [0.08102, 9.68676, 0.0], [2.650445, 9.844027, 0.0], [4.229823, 0.071878, 1.459029], [1.555497, 3.74976, 1.459029], [4.083015, 3.894472, 1.459029], [-1.265109, 7.782753, 1.459029], [1.262408, 7.927465, 1.459029], [-1.411918, 11.605348, 1.459029], [2.902474, 3.932885, 0.0], [-0.084568, 7.744341, 0.0], [1.354828, 1.802292, 1.459029], [1.463078, 9.874934, 1.459029], [4.290747, 1.055165, 0.0], [-1.472841, 10.622061, 0.0], [-0.020354, 4.770742, 1.459029], [2.83826, 6.906484, 1.459029]]}}, {"material": "β-Ga₂O₃", "is_an_ordered_model_of_an_alloy": false, "strains_along_the_cell_vectors_in_the_plane_percent": [-1.64, -1.82], "principal_strains_in_the_plane_percent": [-1.89, -1.61], "strain_along_the_growth_percent": 1.13, "mean_bonds_A": {"Ga–O": 1.986, "Ga–O in tetrahedra": 1.833}, "electronic_permittivity_r2scan": 3.74, "share_of_exact_exchange": 0.267, "orbitals_of_the_edges_r2scan": {"valence": {"O 2p": 0.985, "Ga 3d": 0.013}, "conduction": {"O 2s": 0.325, "O 2p": 0.012, "Ga 4s": 0.657, "Ga 4p": 0.005}}, "gap_eV": {"r²SCAN": 3.189, "HSE06": 4.34, "dielectric-dependent hybrid": 5.233, "that hybrid with spin–orbit coupling": 5.234}, "structure_before_relaxing_A": {"symbols": ["O", "O", "O", "O", "O", "O", "O", "O", "O", "O", "O", "O", "Ga", "Ga", "Ga", "Ga", "Ga", "Ga", "Ga", "Ga"], "cell": [[5.714, 0.0, 0.0], [-2.896094, 11.677226, 0.0], [0.0, 0.0, 3.071416]], "positions": [[0.150684, 1.926742, 0.0], [2.715958, 2.02016, 0.0], [0.032035, 5.791904, 0.0], [2.78587, 5.885322, 0.0], [0.101948, 9.657066, 0.0], [2.667221, 9.750483, 0.0], [4.233918, 0.046709, 1.535708], [1.549995, 3.818453, 1.535708], [4.115268, 3.911871, 1.535708], [-1.297363, 7.765355, 1.535708], [1.267911, 7.858773, 1.535708], [-1.416012, 11.630517, 1.535708], [2.935132, 3.970257, 0.0], [-0.117226, 7.706969, 0.0], [1.330821, 1.868356, 1.535708], [1.487085, 9.80887, 1.535708], [4.281982, 1.05095, 0.0], [-1.464076, 10.626275, 0.0], [-0.016029, 4.787663, 1.535708], [2.833934, 6.889563, 1.535708]]}, "structure_after_relaxing_A": {"symbols": ["O", "O", "O", "O", "O", "O", "O", "O", "O", "O", "O", "O", "Ga", "Ga", "Ga", "Ga", "Ga", "Ga", "Ga", "Ga"], "cell": [[5.714, 0.0, 0.0], [-2.896094, 11.677226, 0.0], [0.0, 0.0, 3.073483]], "positions": [[0.141374, 1.946877, -0.0], [2.70448, 2.01182, -0.0], [0.015856, 5.795228, -0.0], [2.802049, 5.881997, -0.0], [0.113426, 9.665405, -0.0], [2.676532, 9.730349, -0.0], [4.250096, 0.043385, 1.536741], [1.561473, 3.826792, 1.536741], [4.124579, 3.891736, 1.536741], [-1.306673, 7.78549, 1.536741], [1.256432, 7.850433, 1.536741], [-1.432191, 11.633841, 1.536741], [2.944127, 3.973445, -0.0], [-0.126221, 7.703781, -0.0], [1.321826, 1.865168, 1.536741], [1.49608, 9.812058, 1.536741], [4.277087, 1.045911, -0.0], [-1.459182, 10.631315, 0.0], [-0.011134, 4.792702, 1.536741], [2.82904, 6.884524, 1.536741]]}}], "superlattice": {"thicknesses_A": {"β-Al₁.₅Ga₀.₅O₃": 10.2, "β-Ga₂O₃": 10.8}, "atoms_held": [2, 5, 9, 12, 16, 19, 22, 25, 29, 32, 36, 39, 44, 47, 50, 53, 58, 61, 64, 67, 71, 74, 78, 81, 85, 88, 93, 96, 100, 103, 107, 110, 113, 116, 121, 124, 127, 130, 135, 138], "structure_before_relaxing_A": {"symbols": ["O", "O", "O", "O", "O", "O", "O", "O", "O", "O", "O", "O", "O", "O", "O", "O", "O", "O", "O", "O", "O", "O", "O", "O", "O", "O", "O", "O", "O", "O", "O", "O", "O", "O", "O", "O", "O", "O", "O", "O", "O", "O", "Al", "Al", "Al", "Al", "Al", "Al", "Al", "Al", "Al", "Al", "Al", "Al", "Al", "Al", "Al", "Al", "Al", "Al", "Al", "Al", "Al", "Ga", "Ga", "Ga", "Ga", "Ga", "Ga", "Ga", "O", "O", "O", "O", "O", "O", "O", "O", "O", "O", "O", "O", "O", "O", "O", "O", "O", "O", "O", "O", "O", "O", "O", "O", "O", "O", "O", "O", "O", "O", "O", "O", "O", "O", "O", "O", "O", "O", "O", "O", "O", "O", "Ga", "Ga", "Ga", "Ga", "Ga", "Ga", "Ga", "Ga", "Ga", "Ga", "Ga", "Ga", "Ga", "Ga", "Ga", "Ga", "Ga", "Ga", "Ga", "Ga", "Ga", "Ga", "Ga", "Ga", "Ga", "Ga", "Ga", "Ga"], "cell": [[5.714, 0.0, 0.0], [-2.896094, 11.677226, 0.0], [0.0, 0.0, 20.970394]], "positions": [[0.167461, 1.833199, 0.0], [0.167461, 1.833199, 2.918058], [0.167461, 1.833199, 5.836116], [0.167461, 1.833199, 8.754174], [2.736885, 1.990465, 2.918058], [2.736885, 1.990465, 5.836116], [2.736885, 1.990465, 8.754174], [0.03621, 5.873485, 0.0], [0.03621, 5.873485, 2.918058], [0.03621, 5.873485, 5.836116], [0.03621, 5.873485, 8.754174], [2.781696, 5.80374, 2.918058], [2.781696, 5.80374, 5.836116], [2.781696, 5.80374, 8.754174], [0.08102, 9.68676, 0.0], [0.08102, 9.68676, 2.918058], [0.08102, 9.68676, 5.836116], [0.08102, 9.68676, 8.754174], [2.650445, 9.844027, 2.918058], [2.650445, 9.844027, 5.836116], [2.650445, 9.844027, 8.754174], [4.229823, 0.071878, 1.459029], [4.229823, 0.071878, 4.377087], [4.229823, 0.071878, 7.295145], [1.555497, 3.74976, 1.459029], [1.555497, 3.74976, 4.377087], [1.555497, 3.74976, 7.295145], [1.555497, 3.74976, 10.213203], [4.083015, 3.894472, 1.459029], [4.083015, 3.894472, 4.377087], [4.083015, 3.894472, 7.295145], [-1.265109, 7.782753, 1.459029], [-1.265109, 7.782753, 4.377087], [-1.265109, 7.782753, 7.295145], [-1.265109, 7.782753, 10.213203], [1.262408, 7.927465, 1.459029], [1.262408, 7.927465, 4.377087], [1.262408, 7.927465, 7.295145], [-1.411918, 11.605348, 1.459029], [-1.411918, 11.605348, 4.377087], [-1.411918, 11.605348, 7.295145], [-1.411918, 11.605348, 10.213203], [2.902474, 3.932885, 0.0], [2.902474, 3.932885, 2.918058], [2.902474, 3.932885, 5.836116], [2.902474, 3.932885, 8.754174], [-0.084568, 7.744341, 2.918058], [-0.084568, 7.744341, 5.836116], [-0.084568, 7.744341, 8.754174], [1.354828, 1.802292, 1.459029], [1.354828, 1.802292, 4.377087], [1.354828, 1.802292, 7.295145], [1.463078, 9.874934, 1.459029], [1.463078, 9.874934, 4.377087], [1.463078, 9.874934, 7.295145], [1.463078, 9.874934, 10.213203], [4.290747, 1.055165, 0.0], [4.290747, 1.055165, 2.918058], [4.290747, 1.055165, 5.836116], [4.290747, 1.055165, 8.754174], [-1.472841, 10.622061, 2.918058], [-1.472841, 10.622061, 5.836116], [-1.472841, 10.622061, 8.754174], [-0.020354, 4.770742, 1.459029], [-0.020354, 4.770742, 4.377087], [-0.020354, 4.770742, 7.295145], [2.83826, 6.906484, 1.459029], [2.83826, 6.906484, 4.377087], [2.83826, 6.906484, 7.295145], [2.83826, 6.906484, 10.213203], [0.141374, 1.946877, 11.749945], [0.141374, 1.946877, 14.823428], [0.141374, 1.946877, 17.896911], [2.70448, 2.01182, 11.749945], [2.70448, 2.01182, 14.823428], [2.70448, 2.01182, 17.896911], [2.70448, 2.01182, 0.0], [0.015856, 5.795228, 11.749945], [0.015856, 5.795228, 14.823428], [0.015856, 5.795228, 17.896911], [2.802049, 5.881997, 11.749945], [2.802049, 5.881997, 14.823428], [2.802049, 5.881997, 17.896911], [2.802049, 5.881997, 0.0], [0.113426, 9.665405, 11.749945], [0.113426, 9.665405, 14.823428], [0.113426, 9.665405, 17.896911], [2.676532, 9.730349, 11.749945], [2.676532, 9.730349, 14.823428], [2.676532, 9.730349, 17.896911], [2.676532, 9.730349, 0.0], [4.250096, 0.043385, 10.213203], [4.250096, 0.043385, 13.286686], [4.250096, 0.043385, 16.360169], [4.250096, 0.043385, 19.433652], [1.561473, 3.826792, 13.286686], [1.561473, 3.826792, 16.360169], [1.561473, 3.826792, 19.433652], [4.124579, 3.891736, 10.213203], [4.124579, 3.891736, 13.286686], [4.124579, 3.891736, 16.360169], [4.124579, 3.891736, 19.433652], [-1.306673, 7.78549, 13.286686], [-1.306673, 7.78549, 16.360169], [-1.306673, 7.78549, 19.433652], [1.256432, 7.850433, 10.213203], [1.256432, 7.850433, 13.286686], [1.256432, 7.850433, 16.360169], [1.256432, 7.850433, 19.433652], [-1.432191, 11.633841, 13.286686], [-1.432191, 11.633841, 16.360169], [-1.432191, 11.633841, 19.433652], [2.944127, 3.973445, 11.749945], [2.944127, 3.973445, 14.823428], [2.944127, 3.973445, 17.896911], [-0.126221, 7.703781, 11.749945], [-0.126221, 7.703781, 14.823428], [-0.126221, 7.703781, 17.896911], [-0.126221, 7.703781, 0.0], [1.321826, 1.865168, 10.213203], [1.321826, 1.865168, 13.286686], [1.321826, 1.865168, 16.360169], [1.321826, 1.865168, 19.433652], [1.49608, 9.812058, 13.286686], [1.49608, 9.812058, 16.360169], [1.49608, 9.812058, 19.433652], [4.277087, 1.045911, 11.749945], [4.277087, 1.045911, 14.823428], [4.277087, 1.045911, 17.896911], [-1.459182, 10.631315, 11.749945], [-1.459182, 10.631315, 14.823428], [-1.459182, 10.631315, 17.896911], [-1.459182, 10.631315, 0.0], [-0.011134, 4.792702, 10.213203], [-0.011134, 4.792702, 13.286686], [-0.011134, 4.792702, 16.360169], [-0.011134, 4.792702, 19.433652], [2.82904, 6.884524, 13.286686], [2.82904, 6.884524, 16.360169], [2.82904, 6.884524, 19.433652]]}, "structure_after_relaxing_A": {"symbols": ["O", "O", "O", "O", "O", "O", "O", "O", "O", "O", "O", "O", "O", "O", "O", "O", "O", "O", "O", "O", "O", "O", "O", "O", "O", "O", "O", "O", "O", "O", "O", "O", "O", "O", "O", "O", "O", "O", "O", "O", "O", "O", "Al", "Al", "Al", "Al", "Al", "Al", "Al", "Al", "Al", "Al", "Al", "Al", "Al", "Al", "Al", "Al", "Al", "Al", "Al", "Al", "Al", "Ga", "Ga", "Ga", "Ga", "Ga", "Ga", "Ga", "O", "O", "O", "O", "O", "O", "O", "O", "O", "O", "O", "O", "O", "O", "O", "O", "O", "O", "O", "O", "O", "O", "O", "O", "O", "O", "O", "O", "O", "O", "O", "O", "O", "O", "O", "O", "O", "O", "O", "O", "O", "O", "Ga", "Ga", "Ga", "Ga", "Ga", "Ga", "Ga", "Ga", "Ga", "Ga", "Ga", "Ga", "Ga", "Ga", "Ga", "Ga", "Ga", "Ga", "Ga", "Ga", "Ga", "Ga", "Ga", "Ga", "Ga", "Ga", "Ga", "Ga"], "cell": [[5.714, 0.0, 0.0], [-2.896094, 11.677226, 0.0], [0.0, 0.0, 20.970394]], "positions": [[0.140739, 1.8559, 0.022428], [0.161765, 1.84739, 2.920546], [0.167461, 1.833199, 5.836116], [0.128273, 1.850229, 8.704944], [2.741351, 1.996727, 2.916661], [2.736885, 1.990465, 5.836116], [2.753942, 2.004797, 8.721313], [0.026626, 5.805931, -0.053461], [0.031593, 5.859984, 2.905139], [0.03621, 5.873485, 5.836116], [0.036665, 5.876436, 8.773241], [2.776065, 5.797684, 2.916589], [2.781696, 5.80374, 5.836116], [2.788851, 5.811028, 8.775999], [0.124165, 9.682909, 0.004769], [0.079972, 9.687332, 2.914577], [0.08102, 9.68676, 5.836116], [0.07781, 9.67572, 8.762207], [2.650324, 9.85155, 2.921261], [2.650445, 9.844027, 5.836116], [2.646971, 9.827626, 8.756899], [4.236533, 0.064561, 1.440702], [4.229823, 0.071878, 4.377087], [4.222889, 0.058856, 7.290398], [1.557699, 3.756836, 1.448134], [1.555497, 3.74976, 4.377087], [1.556751, 3.757311, 7.292095], [1.562293, 3.808373, 10.194522], [4.069418, 3.908253, 1.444471], [4.083015, 3.894472, 4.377087], [4.082009, 3.914128, 7.292169], [-1.296567, 7.776074, 1.497709], [-1.265109, 7.782753, 4.377087], [-1.263824, 7.778985, 7.296713], [-1.283121, 7.781464, 10.200752], [1.271238, 7.914076, 1.503949], [1.262408, 7.927465, 4.377087], [1.262379, 7.923053, 7.29258], [-1.407303, 11.652692, 1.499236], [-1.411918, 11.605348, 4.377087], [-1.415119, 11.600194, 7.301779], [-1.42268, 11.595091, 10.203839], [2.907578, 3.94077, -0.02754], [2.905391, 3.934926, 2.917469], [2.902474, 3.932885, 5.836116], [2.909144, 3.944546, 8.750637], [-0.081669, 7.732028, 2.924073], [-0.084568, 7.744341, 5.836116], [-0.082758, 7.739239, 8.755111], [1.356944, 1.829645, 1.463778], [1.354828, 1.802292, 4.377087], [1.357232, 1.805167, 7.285151], [1.459248, 9.860529, 1.473952], [1.463078, 9.874934, 4.377087], [1.462983, 9.867197, 7.293257], [1.461513, 9.839732, 10.218744], [4.279648, 1.058906, -0.016506], [4.292277, 1.050083, 2.909083], [4.290747, 1.055165, 5.836116], [4.275543, 1.039399, 8.750341], [-1.471889, 10.620646, 2.922169], [-1.472841, 10.622061, 5.836116], [-1.477871, 10.601263, 8.752673], [-0.025775, 4.754095, 1.444381], [-0.020354, 4.770742, 4.377087], [-0.01721, 4.777423, 7.304413], [2.822625, 6.882738, 1.442889], [2.83826, 6.906484, 4.377087], [2.839899, 6.900918, 7.303587], [2.829326, 6.906568, 10.244635], [0.134593, 1.929114, 11.75558], [0.141374, 1.946877, 14.823428], [0.138115, 1.954982, 17.900736], [2.701731, 2.00187, 11.759025], [2.70448, 2.01182, 14.823428], [2.701983, 2.010165, 17.894686], [2.752309, 2.009585, 0.007], [0.022458, 5.803056, 11.770788], [0.015856, 5.795228, 14.823428], [0.009879, 5.786629, 17.897258], [2.799636, 5.884845, 11.766815], [2.802049, 5.881997, 14.823428], [2.794287, 5.865779, 17.885364], [2.790909, 5.81243, -0.051048], [0.126474, 9.677734, 11.710372], [0.113426, 9.665405, 14.823428], [0.118296, 9.669772, 17.896968], [2.633185, 9.759592, 11.696981], [2.676532, 9.730349, 14.823428], [2.668375, 9.746811, 17.900088], [2.646516, 9.762689, 0.021173], [4.236137, 0.031386, 10.201308], [4.243626, 0.037356, 13.293175], [4.250096, 0.043385, 16.360169], [4.252507, 0.091296, 19.475929], [1.562305, 3.821228, 13.284583], [1.561473, 3.826792, 16.360169], [1.564912, 3.805536, 19.484351], [4.107013, 3.892385, 10.201584], [4.125382, 3.890017, 13.287909], [4.124579, 3.891736, 16.360169], [4.09306, 3.885174, 19.474788], [-1.309133, 7.806122, 13.282876], [-1.306673, 7.78549, 16.360169], [-1.322873, 7.79682, 19.417755], [1.26912, 7.916824, 10.191157], [1.257899, 7.858846, 13.281679], [1.256432, 7.850433, 16.360169], [1.261241, 7.861333, 19.421289], [-1.439451, 11.619729, 13.280577], [-1.432191, 11.633841, 16.360169], [-1.422862, 11.62652, 19.414168], [2.945297, 3.967857, 11.750632], [2.944127, 3.973445, 14.823428], [2.950591, 3.95941, 17.903675], [-0.121509, 7.715436, 11.746699], [-0.126221, 7.703781, 14.823428], [-0.121752, 7.703926, 17.898566], [-0.12024, 7.713865, -0.031881], [1.320701, 1.829432, 10.22694], [1.32173, 1.855843, 13.285814], [1.321826, 1.865168, 16.360169], [1.314444, 1.849324, 19.446644], [1.500799, 9.813904, 13.274966], [1.49608, 9.812058, 16.360169], [1.495945, 9.840786, 19.439453], [4.270009, 1.021257, 11.745507], [4.277087, 1.045911, 14.823428], [4.276868, 1.040626, 17.904685], [-1.47303, 10.611095, 11.745802], [-1.459182, 10.631315, 14.823428], [-1.456952, 10.623326, 17.88634], [-1.469907, 10.632165, -0.019254], [-0.017498, 4.788886, 10.245475], [-0.008522, 4.786435, 13.294419], [-0.011134, 4.792702, 16.360169], [-0.024678, 4.762914, 19.41851], [2.832075, 6.890388, 13.294781], [2.82904, 6.884524, 16.360169], [2.822633, 6.866051, 19.420323]]}}, "run_times": ["r²SCAN relaxation of a strained layer in the DFT code (20 atoms): 17 s on 16 vCPUs (AMD EPYC).", "r²SCAN bands and permittivity of a strained layer in the DFT code (20 atoms): 76 s on 16 vCPUs (Intel Xeon).", "r²SCAN, HSE06, dielectric-dependent hybrid and spin–orbit levels of a strained layer in the DFT code (20 atoms): 72 s on 16 vCPUs (Intel Xeon).", "r²SCAN relaxation of a strained layer in the DFT code (20 atoms): 25 s on 16 vCPUs (AMD EPYC).", "r²SCAN bands and permittivity of a strained layer in the DFT code (20 atoms): 311 s on 16 vCPUs (AMD EPYC).", "r²SCAN, HSE06, dielectric-dependent hybrid and spin–orbit levels of a strained layer in the DFT code (20 atoms): 132 s on 16 vCPUs (AMD EPYC).", "r²SCAN relaxation of the superlattice (140 atoms): 89 s on 16 vCPUs (AMD EPYC)."]}